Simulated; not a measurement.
{"formula": "RuNbO4", "space_group": "I4_1md", "property": "orbital make-up of the electronic states", "method": {"name": "r²SCAN, with Löwdin's projections of the states", "program": "our DFT code", "known_error": "In our tests on 61 crystals, our DFT code and VASP agreed within 0.05 eV on a centre and 1 point on a share nine times in ten, but another choice of orbitals often changes a share by 10 to 60% of itself, and typically moves a centre by 0.1 eV, or by 0.3 for an early metal's d and 0.7 for a metal's p."}, "notes": ["Our DFT code projects the states on free atoms' orbitals, made orthogonal by Löwdin's method, and our own script averages over energy, so counts and shares are approximate.", "A shell's centre is the mean energy of the middle 80% of its filled states, over all its element's atoms, and its marks are the means around their 10% and 90% points. Its count includes its share of the bonds, so a formally empty shell has one too.", "What a shell has below the lowest energy that is counted, as in the 2s bands of N, O and F, is left out, so its count can be short.", "Energies are from the Fermi level, and states are counted down to −12 eV. A shell may have gaps between its marks, so its centre is a mean and needn't be a level. Weight in a distant band can pull a mark far out, and the centre too.", "Densities of states are of both spins, and are converged to about 5%, except beside narrow peaks and in dips. Those at the Fermi level are averaged over about 0.1 eV, so beside a steep edge they take in its tail.", "The rest of the states lies in shells that aren't named, such as most elements' outer s, or in no orbital, as between the atoms. Most metals' empty p shells aren't projected on, so their neighbours' counts and shares take in part of that weight.", "The remaining notes are on the crystal's structure and ground state.", "Without a U, r²SCAN can turn an insulating oxide or halide with moments into a metal.", "r²SCAN can give a metal moments that are too large, or that the real one lacks, and can choose the wrong order."], "caution": "The crystal's structure or ground state is in some doubt; see the notes after the results.", "values": {"filled_shells": {"Ru 4d": {"electrons_per_atom": 6.2, "centre_eV": -2.98, "lower_mark_eV": -7.2, "upper_mark_eV": -0.4}, "Nb 4d": {"electrons_per_atom": 2.6, "centre_eV": -5.41, "lower_mark_eV": -7.5, "upper_mark_eV": -1.4}, "O 2p": {"electrons_per_atom": 4.8, "centre_eV": -4.83, "lower_mark_eV": -7.2, "upper_mark_eV": -2.4}}, "states_at_the_fermi_level_per_eV_per_atom": 0.11, "mean_states_per_eV_per_atom_in_ranges_from_the_fermi_level": {"−1.5 to 0 eV": 0.48, "−0.3 to 0 eV": 0.29, "0 to 0.3 eV": 0.063, "0 to 1.5 eV": 0.12}, "shares_at_the_fermi_level_percent": {"Ru 4d": 71, "O 2p": 22, "Nb 4d": 5, "the rest": 1}, "states_at_the_fermi_level_per_eV_per_atom_of_its_element": {"Ru 4d": 0.47, "Nb 4d": 0.035, "O 2p": 0.036}}, "structure": {"cell": {"a": 6.793, "c": 5.811}, "sites": [["Ru", "4a", 0, 0, 0], ["Nb", "4a", 0, 0, 0.4724], ["O", "8b", 0, 0.2008, 0.7389], ["O", "8b", 0, 0.2126, 0.2523]], "relaxed_in": "r²SCAN", "starting_structure": "a calculated one from the Alexandria database"}, "ground_state": {"method": "r²SCAN", "program": "our DFT code", "energy_above_hull_meV_per_atom": 18, "magnetic_order": "ferromagnetic"}, "notes_on_the_results": {"notes": ["Within 1.5 eV of the Fermi level the density of states, per eV and atom and averaged over about 0.1 eV, is highest (0.64) at −0.40 eV. It stays above half of that from −1.68 to −0.18 eV, which reaches beyond those 1.5 eV. Within 1.5 eV of the Fermi level it is lowest (0.012) at +1.25 eV.", "The remaining notes are on the crystal's structure and ground state.", "The ground state leaves out spin–orbit coupling, which is strong on Ru, and can change or remove the moments, and with them the order and any gap."]}, "run_times": {"this_property": ["Our DFT code, r²SCAN single point with density of states (12 atoms, 8×8×8 k-mesh, 15×15×15 k-mesh for the density of states, spin-polarised): 64 s on 16 vCPUs (AMD EPYC)."]}}